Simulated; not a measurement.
{"material": "amorphous Si₇₉B₂₁ oxide", "family": "silicate glasses and oxynitrides", "design": {"base": "Si", "second": "B", "second_percent": 21, "third": null, "third_percent": 0, "fourth": null, "fourth_percent": 0, "nitrogen": 0}, "nominal_atomic_percent": {"B": 7.25, "O": 65.46, "Si": 27.29}, "method": "One cell of this glass, which learned potentials quenched from the melt and DFT then relaxed. One cell's values scatter about the glass's. Springs kept the hot anions from pairing. So fast a quench leaves more disorder than a real glass has, and the composition may really crystallise or unmix. VASP then calculated the cells in r²SCAN+rVV10 at one k-point, without spin. A cell counts as relaxed if no force is over 0.15 eV/Å. A learned potential proposes how the ions follow a strain or a field, and directions in which it slides are pinned. That can leave one cell's modulus a fifth too high. The moduli are Voigt's averages, an upper bound. Neighbours are counted within 1.32 times the cation's usual distance to its three nearest anions, and their means are over the cations. The mean bond length averages each kind of bond's median. The formation energy is from the elements' crystals and molecules, whose runs had their own cutoff and k-meshes, with no correction. The electrons' responses are plain r²SCAN's. The spectrum is of independent electrons on a finer mesh, with the empty bands raised by HSE06's shift. Tauc's line is fitted where α is 30,000 to 200,000 per cm, and no gap is given where it ends well below the cells' lowest transitions. The index is at 633 nm, from ε∞ in a finite field, with that spectrum's dispersion.", "check_against_measurements": {"summary": "Against measurements on dense films and bulk glasses of oxides and oxynitrides, this method's mean error, and its root-mean-square error in a change, were: density 1% low and 5% (45 cases); Young's modulus 18% low and 21% (29 cases); index 1% high and 3% (34 cases); dielectric constant κ 3% low and 37% (76 cases); Tauc gap 13% low and 23% (31 cases, and 1 with no value). Over amorphous materials of all sorts, they were 1% high and 2% for 50 bond lengths, and 1% high and 13% for 53 coordination numbers. No formation energy or thermal conductivity was compared.", "properties": {"density": {"bar": "met", "least_change_taken_as_resolved": "12%"}, "Young's modulus": {"bar": "missed, with an error in a change of 21% (23% among films), against a bar of 11% and 64% for predicting no change", "least_change_taken_as_resolved": "26%"}, "refractive index": {"bar": "missed, with an error in a change of 4.1% among films, against a bar of 3.5% and 19% for predicting no change", "least_change_taken_as_resolved": "7%"}, "dielectric constant κ": {"bar": "missed, with an error in a change of 37% (45% among films), against a bar of 15% and 90% for predicting no change", "least_change_taken_as_resolved": "45%"}, "Tauc gap": {"bar": "missed, with an error in a change of 23%, against a bar of 9% and 39% for predicting no change", "least_change_taken_as_resolved": "26%"}, "mean bond length": {"bar": "missed, with an error in a change of 2.7% among films, against a bar of 2% and 22% for predicting no change", "least_change_taken_as_resolved": "4%"}, "mean coordination number": {"bar": "missed, with an error in a change of 13% (15% among films), against a bar of 10% and 69% for predicting no change", "least_change_taken_as_resolved": "17%"}}}, "caution": "Some of these results are doubtful; see the notes after them.", "atoms_in_the_cell": {"B": 8, "O": 66, "Si": 27}, "density_g_per_cm3": 2.16, "youngs_modulus_gpa": 45.839, "mean_coordination": 3.771, "mean_bond_length_angstrom": 1.573, "formation_energy_ev_per_atom": -2.87, "bulk_modulus_gpa": 31.873, "shear_modulus_gpa": 18.186, "failures": [], "structure_from_the_learned_potential": {"cubic_cell_side_angstrom": 11.364, "positions_angstrom": {"B": [[6.559, 2.655, 3.987], [8.15, 5.473, 7.655], [10.977, 2.063, 9.667], [4.216, 3.546, 4.246], [2.936, 6.001, 9.636], [3.291, 10.907, 4.638], [10.835, 5.413, 10.069], [5.498, 10.156, 4.526]], "O": [[3.327, 9.312, 10.34], [10.96, 4.852, 8.83], [0.518, 6.484, 6.765], [0.885, 1.529, 3.379], [5.732, 4.64, 9.8], [1.694, 6.579, 9.698], [3.387, 6.398, 2.333], [11.252, 3.507, 2.076], [11.085, 4.712, 11.211], [0.699, 1.697, 10.468], [3.184, 4.737, 9.121], [8.383, 0.114, 6.068], [5.497, 8.892, 9.488], [7.469, 3.523, 4.576], [11.205, 2.193, 8.346], [8.983, 2.933, 6.914], [4.167, 9.852, 4.555], [4.876, 2.499, 8.56], [2.468, 11.087, 5.702], [10.547, 10.503, 4.861], [3.965, 2.944, 10.866], [5.216, 2.642, 4.256], [2.103, 4.342, 0.73], [0.765, 6.032, 2.119], [5.127, 8.043, 0.664], [6.938, 1.673, 3.146], [7.019, 1.735, 9.915], [10.529, 6.738, 10.17], [2.925, 3.075, 4.16], [3.786, 9.993, 7.737], [4.574, 4.176, 1.687], [4.007, 6.688, 10.12], [1.337, 10.715, 0.789], [6.372, 0.172, 7.932], [5.924, 11.151, 5.361], [10.976, 9.475, 2.428], [0.254, 8.673, 8.892], [1.932, 6.79, 4.469], [8.151, 1.739, 0.873], [9.546, 1.724, 3.16], [10.814, 0.963, 1.18], [8.034, 3.99, 10.854], [1.833, 8.669, 6.406], [7.948, 5.819, 8.951], [4.509, 4.89, 4.181], [8.143, 10.897, 2.328], [0.649, 8.325, 0.162], [1.372, 10.806, 8.047], [7.194, 4.741, 6.975], [10.969, 10.831, 10.163], [8.843, 8.828, 3.813], [6.633, 2.107, 6.434], [7.059, 6.387, 11.328], [10.781, 1.32, 6.014], [3.27, 0.42, 3.612], [6.305, 9.483, 3.679], [2.895, 2.076, 1.73], [11.129, 8.025, 4.752], [4.737, 0.172, 9.793], [7.513, 8.379, 1.646], [9.69, 2.13, 10.137], [11.253, 3.997, 6.435], [10.22, 10.533, 7.573], [1.934, 8.478, 2.387], [6.013, 6.286, 2.402], [9.323, 5.806, 7.018]], "Si": [[6.457, 7.264, 1.176], [8.231, 2.385, 10.777], [1.961, 6.91, 2.845], [11.357, 10.249, 8.69], [10.402, 9.199, 3.929], [10.866, 5.348, 7.268], [9.987, 11.282, 6.141], [0.596, 4.675, 1.211], [3.379, 3.379, 0.921], [4.485, 8.154, 10.57], [0.896, 9.276, 1.438], [4.43, 3.735, 9.535], [7.694, 9.433, 2.858], [10.571, 2.618, 6.926], [4.646, 5.475, 2.672], [2.479, 1.775, 3.269], [0.336, 0.358, 11.341], [7.165, 5.208, 10.238], [4.351, 10.064, 9.249], [5.761, 1.2, 9.053], [7.599, 3.379, 6.197], [2.361, 10.094, 6.976], [8.243, 1.146, 2.36], [0.504, 7.639, 10.09], [1.029, 7.505, 5.616], [10.989, 1.951, 2.456], [6.866, 0.507, 6.435]]}}, "structure_relaxed_by_dft": {"cubic_cell_side_angstrom": 11.347, "positions_angstrom": {"B": [[6.54, 2.645, 3.982], [8.139, 5.472, 7.637], [10.968, 2.066, 9.651], [4.2, 3.543, 4.248], [2.92, 5.982, 9.634], [3.282, 10.887, 4.631], [10.808, 5.399, 10.062], [5.483, 10.128, 4.51]], "O": [[3.305, 9.296, 10.331], [10.93, 4.843, 8.818], [0.525, 6.479, 6.762], [0.881, 1.502, 3.379], [5.724, 4.634, 9.76], [1.68, 6.569, 9.664], [3.388, 6.388, 2.322], [11.248, 3.495, 2.085], [11.065, 4.701, 11.204], [0.708, 1.701, 10.458], [3.178, 4.73, 9.096], [8.37, 0.116, 6.031], [5.473, 8.853, 9.48], [7.451, 3.52, 4.563], [11.193, 2.184, 8.328], [8.979, 2.937, 6.898], [4.15, 9.821, 4.551], [4.868, 2.486, 8.534], [2.465, 11.084, 5.701], [10.538, 10.485, 4.839], [3.975, 2.942, 10.848], [5.197, 2.633, 4.252], [2.105, 4.34, 0.726], [0.768, 6.026, 2.128], [5.116, 8.058, 0.687], [6.919, 1.662, 3.14], [7.017, 1.736, 9.891], [10.502, 6.726, 10.167], [2.905, 3.075, 4.159], [3.786, 9.98, 7.728], [4.575, 4.168, 1.691], [3.974, 6.658, 10.181], [1.344, 10.706, 0.793], [6.375, 0.163, 7.915], [5.907, 11.124, 5.345], [10.952, 9.45, 2.413], [0.229, 8.659, 8.873], [1.949, 6.783, 4.471], [8.142, 1.743, 0.871], [9.525, 1.721, 3.165], [10.79, 0.96, 1.18], [8.019, 3.994, 10.837], [1.825, 8.668, 6.404], [7.938, 5.824, 8.934], [4.504, 4.887, 4.18], [8.145, 10.876, 2.325], [0.663, 8.311, 0.157], [1.374, 10.793, 8.056], [7.182, 4.736, 6.959], [10.947, 10.827, 10.147], [8.827, 8.804, 3.814], [6.628, 2.102, 6.42], [7.02, 6.383, 11.304], [10.772, 1.324, 5.985], [3.273, 0.419, 3.606], [6.295, 9.462, 3.658], [2.882, 2.076, 1.727], [11.123, 8.008, 4.739], [4.745, 0.162, 9.784], [7.521, 8.368, 1.629], [9.682, 2.14, 10.122], [11.251, 3.996, 6.417], [10.206, 10.531, 7.55], [1.935, 8.472, 2.392], [6.015, 6.284, 2.408], [9.313, 5.803, 6.997]], "Si": [[6.445, 7.262, 1.178], [8.224, 2.39, 10.757], [1.968, 6.903, 2.847], [11.33, 10.238, 8.676], [10.388, 9.176, 3.918], [10.853, 5.342, 7.255], [9.973, 11.271, 6.113], [0.598, 4.667, 1.218], [3.381, 3.374, 0.918], [4.461, 8.134, 10.578], [0.9, 9.263, 1.432], [4.424, 3.725, 9.504], [7.688, 9.414, 2.85], [10.569, 2.616, 6.906], [4.647, 5.469, 2.674], [2.472, 1.769, 3.267], [0.337, 0.362, 11.326], [7.15, 5.209, 10.213], [4.341, 10.04, 9.244], [5.761, 1.193, 9.032], [7.592, 3.377, 6.182], [2.358, 10.09, 6.975], [8.225, 1.144, 2.356], [0.494, 7.627, 10.069], [1.037, 7.494, 5.614], [10.97, 1.942, 2.463], [6.853, 0.5, 6.41]]}}, "notes_on_the_results": {"known_limit": "Over the 6 cells of amorphous Si₇₉B₂₁ oxide, 3 of the 44 B atoms have only two neighbours. The learned potential's fast quench often leaves such atoms, so boron's coordination here, and the properties that depend on it, needn't be a real glass's."}, "run_times": ["melt and quench on the learned potential PET-MAD-S 1.6 (with VASP's single points, to correct its pressure), 6 runs (96 to 104 atoms): 4,156 to 9,091 s each on 4 vCPUs (AMD EPYC, Intel Xeon).", "r²SCAN+rVV10 relaxation in VASP, 6 runs (96 to 104 atoms): 273 to 1,172 s each on 16 vCPUs (AMD EPYC, Intel Xeon).", "r²SCAN response to a field in VASP, 4 runs (96 to 101 atoms): 721 to 2,018 s each on 16 vCPUs (AMD EPYC, Intel Xeon).", "r²SCAN response to a field in VASP (again, by damped steps, as the Born charges had missed their sum rule), 3 runs (96 to 101 atoms): 879 to 1,903 s each on 16 vCPUs (AMD EPYC, Intel Xeon).", "r²SCAN+rVV10 force constants in VASP, 4 runs (96 to 101 atoms): 388 to 584 s each on 16 vCPUs (AMD EPYC, Intel Xeon).", "r²SCAN+rVV10 elastic constants in VASP, 6 runs (96 to 104 atoms): 499 to 1,132 s each on 16 vCPUs (AMD EPYC, Intel Xeon).", "HSE06 levels in VASP, 4 runs (96 to 101 atoms): 123 to 170 s each on 16 vCPUs (AMD EPYC, Intel Xeon).", "r²SCAN optical spectrum in VASP, 4 runs (96 to 101 atoms): 398 to 609 s each on 16 vCPUs (AMD EPYC)."]}